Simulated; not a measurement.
{"series": "Ti adatoms on θ-TaN(0001), with different endings", "what_changes": "the surface's ending", "about": "These values are gathered from the members' own records, and the series may have further members that aren't given here. A pair of members is compared in the methods that have both. The methods disagree on it if two put it in opposite orders, each by more than any stated margin, and it's otherwise too close to tell if one is within that margin. Signs are counted likewise. A percentage is null where the mean size is within the margin. Agreement between methods doesn't show that they're right.", "quantities": [{"quantity": "barrier for hopping, in the easiest direction, in eV", "methods_and_checks": ["Plane-wave PAW in the DFT code. Sites and paths were searched on a learned potential that was corrected to each member's first method, and were converged in every semilocal one, while any hybrid's values are single points. A barrier for hopping is the highest saddle on the lowest route that was found from the adatom's lowest site to a copy of it, less that site's energy. On flat faces, mostly of metals, r²SCAN+rVV10's barriers have a median error of 26% against 87 measurements, which misses our mark of 20%. Only 9 of them weren't on metals."], "members": [{"member": "bare θ-TaN(0001), ending in Ta", "note": "Its own record lists a doubt.", "rev-vdW-DF2": 0.192, "r²SCAN+rVV10": 0.201, "RPBE": 0.19}, {"member": "θ-TaN(0001), with a full layer of NH in the places of the next N", "note": "Its own record lists a doubt. Its lowest site has opened a bond of the surface's caps.", "rev-vdW-DF2": 1.641, "r²SCAN+rVV10": 1.754, "RPBE": 1.578}], "agreement": {"margin": 0.02, "all methods": {"on_each_member's_sign": {"agree": 2, "disagree": 0}, "on_each_pair's_order": {"agree": 1, "disagree": 0}}, "r²SCAN+rVV10 against rev-vdW-DF2": {"on_each_member's_sign": {"agree": 2, "disagree": 0}, "on_each_pair's_order": {"agree": 1, "disagree": 0}, "mean_difference": 0.061, "mean_absolute_difference_as_percent_of_the_mean_size": 6.7, "mean_absolute_difference_in_changes_between_members_as_percent_of_their_mean_size": 7.2}, "RPBE against rev-vdW-DF2": {"on_each_member's_sign": {"agree": 2, "disagree": 0}, "on_each_pair's_order": {"agree": 1, "disagree": 0}, "mean_difference": -0.0325, "mean_absolute_difference_as_percent_of_the_mean_size": 3.5, "mean_absolute_difference_in_changes_between_members_as_percent_of_their_mean_size": 4.2}}}, {"quantity": "adsorption energy, in eV", "methods_and_checks": ["Plane-wave PAW in the DFT code. Sites and paths were searched on a learned potential that was corrected to each member's first method, and were converged in every semilocal one, while any hybrid's values are single points. An adsorption energy is from the clean slab and the free atom, and is negative where the atom binds. Against 26 measured adsorption energies of metal atoms, nearly all on metals, r²SCAN+rVV10's median error is 26% (0.53 eV; always guessing the measured median gives 15%), and it binds too strongly in 21. That misses our mark of 10%."], "members": [{"member": "bare θ-TaN(0001), ending in Ta", "note": "Its own record lists a doubt.", "rev-vdW-DF2": -5.295, "r²SCAN+rVV10": -5.23, "RPBE": -4.862}, {"member": "θ-TaN(0001), with a full layer of NH in the places of the next N", "note": "Its own record lists a doubt. Its lowest site has opened a bond of the surface's caps.", "rev-vdW-DF2": -6.858, "r²SCAN+rVV10": -6.566, "RPBE": -6.157}], "agreement": {"margin": 0.02, "all methods": {"on_each_member's_sign": {"agree": 2, "disagree": 0}, "on_each_pair's_order": {"agree": 1, "disagree": 0}}, "r²SCAN+rVV10 against rev-vdW-DF2": {"on_each_member's_sign": {"agree": 2, "disagree": 0}, "on_each_pair's_order": {"agree": 1, "disagree": 0}, "mean_difference": 0.178, "mean_absolute_difference_as_percent_of_the_mean_size": 2.9, "mean_absolute_difference_in_changes_between_members_as_percent_of_their_mean_size": 14.5}, "RPBE against rev-vdW-DF2": {"on_each_member's_sign": {"agree": 2, "disagree": 0}, "on_each_pair's_order": {"agree": 1, "disagree": 0}, "mean_difference": 0.567, "mean_absolute_difference_as_percent_of_the_mean_size": 9.3, "mean_absolute_difference_in_changes_between_members_as_percent_of_their_mean_size": 17.1}}}]}